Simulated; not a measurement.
{"formula": "SrBiF5", "space_group": "C2/c", "property": "Seebeck coefficient against doping and temperature", "of": {"carriers": "electrons"}, "method": {"name": "Boltzmann equation at a constant relaxation time, on r²SCAN's bands with spin–orbit coupling", "program": "The DFT code and BoltzTraP2 26.3.1", "known_error": "In our only tests with gaps over 1 eV in r²SCAN, on three oxides and TiCoSb, whose gaps reach 2.2 eV, it fell short of all 14 measured coefficients, typically by a third. Our checks add no k-points between the lines that a note describes, so a value can occasionally be off by several times what they show, above all where many bands cross near an edge, as in a supercell."}, "notes": ["Each mass is that of one parabolic band with as many electrons and the same conductivity or Seebeck coefficient.", "While one sign of carrier conducts, the coefficient depends on how the relaxation time changes with energy, and not on its length. The second set of values has scattering in proportion to the density of states, which in doped crystals missed measurements by more, nearly always falling short, and sometimes had the wrong sign.", "Doping only moves the Fermi level in the static crystal's bands, which is crude at 10²¹ per cm³. Phonon drag and polarons are left out, and whether the crystal can be so doped or so heated isn't calculated.", "The remaining notes are on the crystal's structure and ground state.", "Without spin–orbit coupling, the gap in r²SCAN of a compound of Pb, Bi or Po can be far wider than the real one, as it is in PbTe and Bi₂Te₃.", "With spin–orbit coupling a gap in r²SCAN is usually too narrow, so it needn't be nearer the real one than the gap without."], "caution": "Some of these results are doubtful; see the notes after them.", "structure": {"cell": {"a": 4.363, "b": 16.026, "c": 5.783, "beta": 92.67}, "sites": [["Sr", "4e", 0, 0.179, 0.25], ["Bi", "4e", 0, 0.4225, 0.25], ["F", "4e", 0, 0.8689, 0.25], ["F", "8f", 0.0069, 0.3076, 0.9949], ["F", "8f", 0.2439, 0.4582, 0.6082]], "relaxed_in": "r²SCAN", "starting_structure": "a calculated one, made by putting other elements into a structure from the Materials Project or the Crystallography Open Database and relaxing it with the learned potential PET-OMat"}, "values": {"net_doping_per_cm3": [1e+18, 1e+19, 1e+20, 1e+21], "seebeck_coefficient_microvolt_per_K": {"300 K": [-708, -510, -311, -119], "600 K": [-768, -570, -372, -176], "900 K": [-806, -608, -410, -213]}, "seebeck_coefficient_with_scattering_by_density_of_states_microvolt_per_K": {"300 K": [-695, -496, -297, -99], "600 K": [-760, -562, -364, -173], "900 K": [-804, -605, -407, -213]}, "seebeck_coefficient_by_axis_microvolt_per_K": {"best conducting": {"300 K": [-733, -535, -338, -145], "600 K": [-796, -598, -399, -200], "900 K": [-828, -630, -431, -232]}, "second": {"300 K": [-677, -479, -278, -68], "600 K": [-706, -507, -308, -97], "900 K": [-728, -529, -330, -124]}, "third": {"300 K": [-704, -506, -310, -133], "600 K": [-790, -592, -394, -203], "900 K": [-838, -639, -441, -246]}}, "conductivity_over_relaxation_time_1e18_per_ohm_m_s": {"300 K": [0.0058, 0.058, 0.58, 5.6], "600 K": [0.0052, 0.052, 0.52, 4.9], "900 K": [0.0047, 0.047, 0.47, 4.5]}, "conductivity_over_relaxation_time_by_axis_1e18_per_ohm_m_s": {"best conducting": {"300 K": [0.0095, 0.096, 0.97, 11], "600 K": [0.011, 0.11, 1.1, 11], "900 K": [0.011, 0.11, 1.1, 11]}, "second": {"300 K": [0.0078, 0.078, 0.77, 5.7], "600 K": [0.0048, 0.048, 0.46, 3.5], "900 K": [0.0031, 0.031, 0.3, 2.4]}, "third": {"300 K": [0.0001, 0.001, 0.01, 0.098], "600 K": [0.0001, 0.001, 0.0099, 0.099], "900 K": [0.0001, 0.001, 0.01, 0.1]}}, "fermi_level_above_the_conduction_band_bottom_eV": {"300 K": [-0.16, -0.1, -0.04, 0.04], "600 K": [-0.36, -0.24, -0.12, 0.02], "900 K": [-0.58, -0.4, -0.22, -0.02]}, "conductivity_mass_in_electron_masses": {"300 K": [4.8, 4.8, 4.9, 5.1], "600 K": [5.4, 5.4, 5.5, 5.8], "900 K": [5.9, 5.9, 6.0, 6.2]}, "seebeck_mass_in_electron_masses": {"300 K": [5.3, 5.3, 5.2, 4.4], "600 K": [4.2, 4.2, 4.2, 3.9], "900 K": [3.8, 3.8, 3.7, 3.6]}, "highest_power_factor_over_relaxation_time_1e10_W_per_m_K2_s": {"300 K": 8.7, "600 K": 15, "900 K": 21}, "doping_at_that_power_factor_per_cm3": {"300 K": 5e+20, "600 K": 1e+21, "900 K": 1e+21}, "seebeck_coefficient_at_that_power_factor_microvolt_per_K": {"300 K": -171, "600 K": -176, "900 K": -213}, "gap_of_these_bands_eV": 4.31}, "ground_state": {"method": "r²SCAN", "program": "dft", "energy_above_hull_meV_per_atom": 21, "magnetic_order": "none"}, "notes_on_the_results": {"notes": ["The bands have a gap of 4.31 eV, against a gap of 5.16 eV without spin–orbit coupling.", "Within 0.3 eV of their bottom, the conduction bands have minima at the zone-boundary point k = (0.5, 0.5, 0) (one valley) and at the zone-boundary point k = (0.5, 0.5, 0) (one valley, 0.26 eV higher). Here k is in the reciprocal axes of the conventional cell. Valleys with a barrier of under 15 meV between them count as one. Where two bands cross, the interpolation can make the crossing look like a valley.", "The sums count the calculated bands' states within 1.2 eV of the band edges, with BoltzTraP2's limit on the Fermi function's argument (fd._FD_XMAX) set to 60. For the second set, our script finds the mean squared velocity at each energy in bins of 0.005 meV, on up to eight randomly shifted k-meshes.", "BoltzTraP2 interpolated the bands from 494 k-points that symmetry leaves distinct, and misses further points near the edges by about 1 meV. The crystal's lattice planes lie up to 8.0 Å apart, so each k-point near a band edge was put on a line of 12 across the zone, at right angles to those planes. As a check, the sums were repeated with lines of half as many, and with a Fourier series that is smoother from one line to the next, each time with other random shifts. That changes the given tables of Seebeck coefficients and conductivities by 1% or less, with a coefficient's size taken as at least 86 μV/K and at most 500.", "The values without an axis are for grains of all orientations side by side. In so low a symmetry the axes are the conductivity's principal ones, which are found anew at each doping and temperature. It can conduct under 5% as well along the third as it does at best, so the coefficient there is of little use.", "The highest power factor is sought among the dopings of 10¹⁷ to 10²¹ per cm³ that give the coefficient the carriers' own sign, and leave the Fermi level within 0.5 eV of the gap. At 600 and 900 K it is still rising at one of those limits."]}, "run_times": {"this_property": ["r²SCAN+SOC single point with band energies, 2 runs (14 atoms, 48 k-points): 24 s (bands at 74 k-points) and 36 s (bands at 132 k-points) on 16 vCPUs (AMD EPYC).", "r²SCAN+SOC single point with band energies, 2 runs (14 atoms, 48 k-points, bands at 159 k-points): 73 s to 2.0 min each on 16 vCPUs (Intel Xeon).", "BoltzTraP2, band interpolation and Boltzmann transport, 3 runs (14 atoms, 4 bands): from 9 s to 10 s (both of those: 494 irreducible k-points) on 4 vCPUs (AMD EPYC), summing to 28 s.", "BoltzTraP2, band interpolation and search for valleys (14 atoms, 4 bands, 182 irreducible k-points): 2 s on 4 vCPUs (AMD EPYC).", "Together these used 70 vCPU-minutes."]}}